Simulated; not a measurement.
{"formula": "NaPuO2", "space_group": "C2/c", "property": "relaxed structure and formation energy", "method": {"name": "r²SCAN", "program": "dft", "known_error": "On compounds of Pa to Cm in our tests, with or without rVV10, it missed over 50 measured formation enthalpies by 0.07 to 0.08 eV per atom and 147 volumes by 2.2% on average."}, "notes": ["A learned potential took the relaxation's first steps, and DFT finished it. No distortion of lower symmetry was looked for, except any that an order of spins or orbitals brings, so the crystal may be unstable against one.", "The values with spin–orbit coupling rest on a further run, with no atom moved and the spins started along c. All the others leave it out. With Pa to Cm we haven't tested the coupling's effect on the formation energy against measurement, and it can differ much between functionals and between programs.", "The hull is built from a list of measured and predicted phases of these elements, in the same method. Most of those were relaxed by a learned potential and then loosely by DFT, which in a few left the potential's cell as it was.", "In our tests the cohesive energies of Th to Cm missed by up to 1 eV per atom.", "The density takes Pu's mass number as 244.", "A label such as Na1 counts that element's sites, in the structure's order.", "The formation energy is relative to bcc Na, distorted δ-Pu (not its usual form, antiferromagnetic in r²SCAN, unlike the real metal) and O₂ molecules.", "Our list of phases has no other structure of this formula, so none was compared.", "A partly filled 5f shell has several states in r²SCAN, and a calculation can end in one that is up to 0.1 eV per atom above the lowest, with another gap and another ranking of the magnetic orders.", "The moments on plutonium are the spins alone, without the orbital moment, which opposes the spin and is usually as large or larger. The real moments on plutonium, and their order, may be quite different, or they may vanish. With five 5f electrons plutonium's real moment is about 1 μB at most, and with six it is zero, so a larger spin here doesn't mean a larger real moment.", "Plutonium has no stable isotope, so this crystal is radioactive.", "Its two gaps alone don't show whether spin–orbit coupling has inverted the bands.", "With spin–orbit coupling a gap in r²SCAN is usually too narrow, unless the bands are inverted, so it needn't be nearer the real one than the gap without.", "r²SCAN can choose the wrong magnetic order, or give one to a crystal that really has none."], "caution": "Some of these results are doubtful; see the notes after them.", "structure": {"cell": {"a": 6.794, "b": 13.643, "c": 6.154, "beta": 123.14}, "sites": [["Na", "4e", 0, 0.0688, 0.25], ["Na", "4e", 0, 0.306, 0.25], ["Pu", "4e", 0, 0.5571, 0.25], ["Pu", "4e", 0, 0.817, 0.25], ["O", "8f", 0.2304, 0.4372, 0.2102], ["O", "8f", 0.2484, 0.1877, 0.2108]], "relaxed_in": "r²SCAN", "before_relaxation": {"source": "a calculated one from the Open Quantum Materials Database", "space_group": "C2/c", "cell": {"a": 6.806, "b": 13.726, "c": 6.176, "beta": 123.32}, "sites": [["Na", "4e", 0, 0.0691, 0.25], ["Na", "4e", 0, 0.3059, 0.25], ["Pu", "4e", 0, 0.5573, 0.25], ["Pu", "4e", 0, 0.817, 0.25], ["O", "8f", 0.2328, 0.4378, 0.2153], ["O", "8f", 0.248, 0.1875, 0.2149]]}}, "values": {"formation_energy_eV_per_atom": -2.733, "energy_above_hull_meV_per_atom": 0, "cohesive_energy_eV_per_atom": 5.23, "band_gap_eV": 0.54, "gap_is_direct": false, "least_direct_gap_eV": 0.58, "density_g_per_cm3": 8.32, "volume_Å3_per_atom": 14.92, "magnetic_order": "ferromagnetic", "kind_of_order_is_decided_in_this_method": false, "net_moment_μB_per_formula_unit": 5.0, "formation_energy_with_spin_orbit_eV_per_atom": -2.715, "band_gap_with_spin_orbit_eV": 0.32, "dimensions_of_bonding": 3, "is_polar": false, "nearest_neighbours_Å": {"Pu–O": 2.37, "Na–O": 2.44}, "neighbours": {"Na1": "6 O (2 at 2.45, 2 at 2.48 and 2 at 2.78 Å) [NaO₆ octahedron, uneven bonds, angles 84 to 97°]", "Na2": "6 O (2 at 2.44, 2 at 2.48 and 2 at 2.78 Å) [NaO₆ octahedron, uneven bonds, angles 82 to 98°]", "Pu1": "6 O (4 at 2.37 and 2 at 2.39 Å) [PuO₆ octahedron, angles 83 to 96°]", "Pu2": "6 O (4 at 2.37 and 2 at 2.38 Å) [PuO₆ octahedron, angles 82 to 98°]", "O1": "3 Pu at 2.37 Å and 3 Na (2 at 2.48 and 1 at 2.78 Å)", "O2": "3 Pu (1 at 2.37, 1 at 2.38 and 1 at 2.39 Å) and 3 Na (1 at 2.44, 1 at 2.45 and 1 at 2.78 Å)"}, "shortest_distances_of_other_pairs_Å": {"Na–Na": 3.24, "Na–Pu": 3.4, "Pu–Pu": 3.45}, "lowest_mixture_of_other_formulas": [{"formula": "Na2PuO3", "space_group": "C2/c", "share_of_atoms": 0.5, "formation_energy_eV_per_atom": -2.598, "structure_is_by_analogy": true}, {"formula": "Pu2O3", "space_group": "Ia-3", "share_of_atoms": 0.417, "formation_energy_eV_per_atom": -3.435, "structure_is_from": "the Materials Project"}, {"formula": "Na", "share_of_atoms": 0.083}], "energy_above_that_mixture_meV_per_atom": -3}, "notes_on_the_results": {"notes": ["Through its 6 O, each Na shares edges with 5 Na and 7 Pu, and corners with 2 Na (Na–O–Na 170°) and 4 Pu. Through its 6 O, each Pu shares edges with 7 Na and 5 Pu, and corners with 4 Na and 2 Pu (Pu–O–Pu 170°).", "The relaxed crystal is itself among the listed phases, one from OQMD.", "The magnetic order is undecided, since an order that lay near or below parallel spins in rougher runs has no final run on this structure.", "A distortion to a lower symmetry shifts atoms by up to 0.03 Å, which is averaged out in the structure that is given. Before that averaging, Pu1 has 6 O at 2.36 to 2.41 Å; Pu2 has 6 O at 2.35 to 2.40 Å.", "The band gap is indirect, from a point near k = (0.19, 0.92, −0.04) to Γ. Both edges of the gap belong to the majority spin. The least direct gap within one spin lies at a point near k = (0.21, 0.88, −0.07). r²SCAN puts the filled 5f levels of plutonium too high and the empty ones too low, so the real gap may be much wider than r²SCAN's, as it was by 1.5 to 2 eV in our tests of three dioxides. Here k is in the reciprocal axes of the conventional cell."]}, "run_times": {"relaxation_and_ground_state": ["The learned potential PET-OMat, first guess at the structure, which DFT may not use (16 atoms): 9 s on 4 vCPUs (Intel Xeon).", "r²SCAN single point, 9 runs (16 atoms, spin-polarised): from 51 s to 2.0 min (both of those: 48 k-points, light settings) on 4 vCPUs, summing to 12 min.", "r²SCAN single point, 26 runs (spin-polarised): from 28 s (32 atoms, 24 k-points, light settings) to 6.7 min (32 atoms, 96 k-points) on 16 vCPUs, summing to 42 min.", "r²SCAN relaxation, 6 runs (spin-polarised): from 2.6 min (16 atoms, 90 k-points, 9 steps) to 17 min (32 atoms, 96 k-points, 7 steps) on 16 vCPUs (AMD EPYC), summing to 41 min.", "r²SCAN single point with band energies, 3 runs (16 atoms, spin-polarised): from 51 s (48 k-points, bands at 21 k-points) to 2.7 min (180 k-points, bands at 51 k-points) on 16 vCPUs (AMD EPYC), summing to 6.1 min.", "r²SCAN+SOC single point with band energies, 2 runs (16 atoms, 48 k-points): 4.8 min (bands at 21 k-points) and 15 min (with a search for the band edges over many further k-points) on 16 vCPUs.", "Together these used 30 vCPU-hours."]}}